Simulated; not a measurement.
{"formula": "Th2NpN5", "space_group": "C2/c", "property": "refractive index and optical absorption", "method": {"name": "r²SCAN with spin–orbit coupling, by independent particles, with the shift that would give HSE06's gap without the coupling, and without excitons, local fields or phonons", "program": "dft", "known_error": "In our tests it missed 15 measured gaps of compounds of Tl, Pb or Bi by 0.4 eV on average, mostly too low, and eight refractive indices were 4% too high."}, "notes": ["Each transition is smeared by 0.1 eV, which limits how well an onset is placed.", "The remaining notes are on the crystal's structure and ground state.", "The ground state's two gaps alone don't show whether spin–orbit coupling has inverted the bands.", "With spin–orbit coupling a gap in r²SCAN is usually too narrow, unless the bands are inverted, so it needn't be nearer the real one than the gap without."], "caution": "Some of these results are doubtful; see the notes after them.", "values": {"refractive_index_at_long_wavelengths": 2.97, "electronic_permittivity": 8.81, "refractive_index_at_589_nm": 3.36, "refractive_index_at_589_nm_by_polarisation": {"at 37° from a": 3.26, "along b": 3.36, "at 17° from c": 3.47}, "birefringence_at_long_wavelengths": 0.162, "birefringence_at_589_nm": 0.202, "abbe_number": null, "onset_of_direct_absorption_at_1_per_μm_eV": 1.69, "onset_above_band_gap_eV": 0.0, "onset_of_direct_absorption_at_10_per_μm_eV": 2.45, "direct_absorption_at_589_nm_per_μm": 9.2, "efficiency_of_an_ideal_solar_cell_0.5_μm_thick_by_direct_absorption_percent": 28.4}, "structure": {"cell": {"a": 11.782, "b": 5.646, "c": 7.923, "beta": 110.58}, "sites": [["Th", "8f", 0.1686, 0.4662, 0.3292], ["Np", "4a", 0, 0, 0], ["N", "4e", 0, 0.1714, 0.25], ["N", "8f", 0.1294, 0.2272, 0.0273], ["N", "8f", 0.156, 0.2511, 0.6009]], "relaxed_in": "r²SCAN", "starting_structure": "a calculated one from the Alexandria database"}, "ground_state": {"method": "r²SCAN", "program": "dft", "energy_above_hull_meV_per_atom": 65, "magnetic_order": "none"}, "notes_on_the_results": {"notes": ["Every transition is moved up by 1.14 eV, which without the coupling would make the least direct gap 1.91 eV, as in HSE06. The coupling narrows r²SCAN's least direct gap by 0.22 eV, to 0.55 eV, which the shift makes 1.69 eV. It narrows r²SCAN's band gap by 0.22 eV, and the same change turns the 1.91 eV in HSE06 into 1.69 eV.", "The absorption at 589 nm is rough: near that height above the edge, a sum on this k-mesh without the coupling is up to 40% off the converged absorption. The absorption that is given below without the coupling is the converged one.", "Some polarisation reaches 1 per μm at 1.69 eV, and at 1.81 eV all of them do, a spread of 0.12 eV. The first polarisation lies nearly perpendicular to the bc plane and the last along c, 86° apart.", "Up to 9 eV, the mean ε₂, smoothed by 0.1 eV, has a peak of 8.9 at 6.1 eV.", "Light of 589 nm lies above the direct gap, so the index there is the real part of a complex one, which we haven't tested and which can change fast with the wavelength. The mean index rises by 0.0740 from 656 to 486 nm, for an Abbe number of 31.9, which doesn't count, since the crystal absorbs at or near those wavelengths.", "Sunlight (AM1.5G) offers 22.9 mA/cm² above the band gap of 1.69 eV, of which a film 500 nm thick on a mirror, with no reflection at its front, absorbs 22.3. With only the radiative loss of a perfect absorber with that gap, a film's efficiency would be 28.4%. That is as uncertain as the absorption near the edge.", "Without the coupling, by the same functional and shift, absorption would reach 1 per μm at 1.93 eV, which is 0.02 eV above its band gap of 1.91 eV; the spread between polarisations would be 0.28 eV; at 589 nm the absorption would be 1.7 per μm and the index 3.38; a film's efficiency would be 22.5%.", "With an empty 5f shell, the real absorption can begin far under HSE06's gap. UO₃'s begins about 1 eV under it (Wei et al., Chem. Sci. 16, 6744, 2025), and uranyl salts absorb from 2.5 eV (Skrodzki et al., Sci. Rep. 8, 11629, 2018), though our HSE06 gives UO₂F₂ a gap of 5.0 eV. The shift exceeds the unshifted direct gap with the coupling, so the strength of the absorption near the edge is uncertain. r²SCAN misplaces the f levels of Np, so the transitions from or to them are unreliable.", "HSE06's own gap with the coupling is 1.55 eV, where this spectrum takes 1.69.", "The remaining notes are on the crystal's structure and ground state.", "At its size, the gap in r²SCAN is typically 20 to 40% too narrow, by our tests, and can be under half the real one."]}, "run_times": {"this_property": ["r²SCAN single point (16 atoms, 36 k-points): 21 s on 4 vCPUs (Intel Xeon).", "HSE06 single point with band energies (16 atoms, 75 k-points, bands at 7 k-points): 6.2 min on 16 vCPUs (Intel Xeon).", "r²SCAN+SOC single point with band energies (16 atoms, 72 k-points, with a search for the band edges over many further k-points): 6.5 min on 16 vCPUs (Intel Xeon).", "r²SCAN+SOC ground state and band symmetries (16 atoms, 144 k-points): 2.8 min on 16 vCPUs (Intel Xeon).", "r²SCAN+SOC single point with independent-particle optics (16 atoms, 240 k-points, 1,920-point k-mesh for the optics, 248 empty bands): 58 min on 32 vCPUs (Intel Xeon).", "r²SCAN single point with independent-particle optics, 2 runs (16 atoms, 124 empty bands): 6.1 min (240 k-points, 1,920-point k-mesh for the optics) and 7.6 min (162 k-points, k·p interpolation between the k-points) on 16 vCPUs (Intel Xeon).", "Together these used 39 vCPU-hours."]}}